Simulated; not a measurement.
{"material": "amorphous Ge₃₃Te₆₇", "family": "selector and phase-change alloys", "design": {"base": "Te", "second": "Ge", "second_percent": 33, "third": null, "third_percent": 0, "fourth": null, "fourth_percent": 0}, "nominal_atomic_percent": {"Ge": 33.0, "Te": 67.0}, "method": "One cell of this glass, which learned potentials quenched from the melt and DFT then relaxed. One cell's values scatter about the glass's. The melts were cooled under a load, which was chosen to bring six trial glasses near their measured densities. So fast a quench leaves more disorder than a real glass has, and the composition may really crystallise or unmix. VASP then calculated the cells in r²SCAN+rVV10 at one k-point, without spin. A cell counts as relaxed if no force is over 0.15 eV/Å. A learned potential proposes how the ions follow a strain or a field, and directions in which it slides are pinned. That can leave one cell's modulus a fifth too high. The moduli are Voigt's averages, an upper bound. Neighbours are counted within 0.4 Å of the sum of their covalent radii but not across four-membered rings, and their means are over the atoms. The mean bond length averages each kind of bond's median. The formation energy is from the elements' crystals and molecules, whose runs had their own cutoff and k-meshes, with no correction. The electrons' responses are plain r²SCAN's. The spectrum is of independent electrons on a finer mesh, with the empty bands raised by HSE06's shift. Tauc's line is fitted where α is 100,000 to 400,000 per cm. The index is at 1550 nm, from that spectrum alone. The index leaves out the defects' absorption, below the Tauc gap or under 0.25 eV in r²SCAN. A nearly gapless cell's index can be a fifth from the others'.", "check_against_measurements": {"summary": "Against measurements on chalcogenide films and glasses, this method's mean error, and its root-mean-square error in a change, were: density 3% low and 4% (32 cases, and 1 with no value); Young's modulus 14% low and 20% (32 cases); index 7% high and 11% (18 cases); dielectric constant κ 4% high and 24% (8 cases, and 2 with no value); Tauc gap 22% low and 29% (27 cases). Over amorphous materials of all sorts, they were 1% high and 2% for 50 bond lengths, and 1% high and 13% for 53 coordination numbers. Between like materials the Tauc gap did no better than predicting no change. There were too few cases to judge dielectric constant κ. No formation energy or thermal conductivity was compared.", "properties": {"density": {"bar": "met", "least_change_taken_as_resolved": "10%"}, "Young's modulus": {"bar": "missed, with an error in a change of 20%, against a bar of 13% and 44% for predicting no change", "least_change_taken_as_resolved": "22%"}, "refractive index": {"bar": "missed, with an error in a change of 11%, against a bar of 3.5% and 22% for predicting no change", "least_change_taken_as_resolved": "13%"}, "mean bond length": {"bar": "missed, with an error in a change of 2.7% among films, against a bar of 2% and 22% for predicting no change", "least_change_taken_as_resolved": "4%"}, "mean coordination number": {"bar": "missed, with an error in a change of 13% (15% among films), against a bar of 10% and 69% for predicting no change", "least_change_taken_as_resolved": "17%"}}, "failed": {"Tauc gap, between like materials": "an error in a change of 29%, against a bar of 9% and 24% for predicting no change"}}, "atoms_in_the_cell": {"Ge": 33, "Te": 67}, "density_g_per_cm3": 5.395, "youngs_modulus_gpa": 21.865, "mean_coordination": 2.72, "mean_bond_length_angstrom": 2.666, "formation_energy_ev_per_atom": 0.055, "static_dielectric_constant": 25.775, "refractive_index": 4.331, "tauc_gap_ev": 0.589, "bulk_modulus_gpa": 15.993, "shear_modulus_gpa": 8.594, "electronic_dielectric_constant": 15.245, "hse06_gap_between_levels_at_gamma_ev": 0.661, "failures": [], "structure_from_the_learned_potential": {"cubic_cell_side_angstrom": 14.893, "positions_angstrom": {"Ge": [[9.376, 9.56, 2.283], [9.931, 14.176, 11.416], [3.53, 8.897, 6.245], [10.97, 3.677, 7.668], [5.934, 5.433, 6.011], [9.288, 1.323, 5.206], [3.87, 12.271, 5.511], [11.384, 7.726, 0.029], [0.044, 11.87, 6.874], [6.536, 2.852, 3.115], [11.464, 10.522, 8.908], [8.68, 12.272, 10.21], [8.296, 0.186, 13.088], [3.448, 5.323, 14.008], [14.37, 3.289, 5.611], [0.853, 8.86, 13.717], [3.979, 1.735, 5.964], [3.306, 4.272, 3.564], [2.42, 10.347, 1.731], [11.356, 10.843, 4.967], [1.697, 12.591, 13.672], [4.523, 9.878, 13.699], [9.069, 3.214, 9.173], [13.973, 5.91, 13.726], [2.266, 1.315, 9.1], [10.034, 10.078, 6.982], [10.667, 4.93, 5.553], [7.654, 6.587, 0.142], [5.299, 8.108, 12.008], [7.022, 4.65, 12.055], [9.077, 14.586, 1.349], [6.094, 0.842, 9.758], [0.862, 2.991, 0.536]], "Te": [[6.131, 1.465, 12.269], [11.887, 7.036, 12.385], [3.787, 13.785, 14.646], [4.501, 2.695, 8.922], [8.407, 12.072, 7.578], [14.497, 13.149, 9.123], [11.682, 1.168, 10.88], [7.849, 7.441, 12.551], [7.035, 8.457, 1.857], [13.708, 9.612, 6.408], [8.691, 11.633, 3.621], [13.084, 5.725, 5.107], [6.403, 12.143, 11.546], [12.514, 1.724, 6.906], [11.523, 12.629, 12.803], [3.919, 1.792, 3.099], [11.296, 13.214, 1.927], [5.446, 14.225, 6.185], [13.452, 3.43, 14.188], [11.345, 8.513, 3.608], [12.592, 2.232, 2.607], [11.762, 0.129, 4.231], [9.908, 10.136, 10.975], [1.87, 7.454, 4.851], [7.605, 0.134, 3.444], [1.533, 0.605, 6.753], [11.836, 13.087, 8.377], [0.005, 4.63, 8.012], [9.528, 1.773, 14.757], [6.165, 4.468, 14.88], [14.636, 13.278, 4.703], [0.969, 9.873, 3.85], [2.822, 2.684, 13.784], [2.545, 11.118, 7.542], [12.874, 14.308, 14.6], [5.604, 9.371, 9.698], [2.658, 14.142, 10.666], [5.366, 5.823, 3.306], [3.264, 8.181, 0.527], [0.402, 14.5, 12.484], [13.659, 9.226, 9.347], [5.316, 10.196, 4.797], [2.372, 13.28, 3.621], [0.316, 11.51, 0.662], [8.416, 0.75, 8.672], [9.069, 7.812, 7.879], [10.008, 5.652, 0.749], [0.59, 2.934, 10.238], [4.47, 5.598, 11.457], [2.414, 10.612, 12.029], [8.649, 6.647, 5.43], [7.665, 13.093, 14.675], [1.194, 5.019, 2.206], [0.203, 0.845, 1.865], [1.111, 6.435, 12.279], [2.931, 4.564, 6.139], [4.583, 11.952, 1.71], [12.43, 5.167, 9.187], [9.842, 3.422, 3.568], [10.032, 3.277, 11.605], [13.793, 7.385, 1.009], [7.278, 4.988, 9.086], [5.279, 13.323, 9.075], [4.427, 7.335, 8.114], [6.776, 2.831, 5.825], [10.387, 10.1, 14.822], [13.281, 9.448, 12.301]]}}, "structure_relaxed_by_dft": {"cubic_cell_side_angstrom": 14.991, "positions_angstrom": {"Ge": [[9.394, 9.542, 2.162], [10.056, 14.292, 11.429], [3.432, 8.883, 6.476], [11.06, 3.801, 7.579], [5.808, 5.501, 5.89], [9.177, 1.467, 5.297], [3.876, 12.311, 5.585], [11.564, 7.798, 14.94], [14.972, 11.997, 6.934], [6.367, 2.701, 3.177], [11.47, 10.685, 8.858], [8.738, 12.407, 10.284], [8.427, 0.184, 13.13], [4.112, 5.055, 14.513], [14.241, 3.432, 4.856], [0.882, 8.973, 13.714], [3.836, 1.808, 6.198], [3.235, 4.203, 3.67], [2.367, 10.263, 1.775], [10.986, 11.261, 4.828], [1.73, 12.634, 13.863], [4.63, 9.788, 13.987], [9.255, 3.315, 9.234], [14.315, 6.003, 13.761], [2.206, 1.338, 9.298], [9.998, 10.234, 6.95], [10.598, 5.022, 5.446], [7.865, 6.468, 0.059], [5.352, 8.022, 12.231], [7.273, 4.695, 11.851], [9.152, 14.647, 1.383], [6.181, 0.918, 9.81], [0.955, 2.968, 0.58]], "Te": [[6.255, 1.474, 12.335], [12.164, 7.11, 12.444], [3.735, 13.849, 0.023], [4.469, 2.731, 9.056], [8.42, 12.272, 7.662], [14.498, 13.268, 9.202], [11.821, 1.179, 10.886], [7.972, 7.433, 12.579], [7.101, 8.296, 1.766], [13.646, 9.833, 6.346], [8.508, 11.596, 3.422], [12.971, 5.801, 4.751], [6.487, 12.323, 11.658], [12.781, 1.964, 6.807], [11.614, 12.705, 12.822], [3.758, 1.684, 3.335], [11.446, 13.417, 1.962], [5.36, 14.356, 6.268], [13.743, 3.513, 14.191], [11.491, 8.898, 3.594], [12.691, 2.256, 2.706], [11.873, 0.247, 4.486], [9.934, 10.205, 10.921], [1.792, 7.485, 5.023], [7.632, 0.04, 3.532], [1.375, 0.739, 6.934], [11.871, 13.273, 8.374], [0.086, 4.507, 8.386], [9.655, 1.716, 14.859], [6.654, 4.163, 14.957], [14.876, 13.474, 4.784], [0.921, 9.913, 3.944], [3.099, 2.553, 14.162], [2.49, 11.175, 7.588], [12.986, 14.309, 14.673], [5.512, 9.266, 9.872], [2.709, 14.179, 10.759], [5.309, 5.656, 3.179], [3.144, 8.098, 0.523], [0.474, 14.568, 12.654], [13.666, 9.356, 9.245], [5.313, 10.145, 5.079], [2.456, 13.229, 3.587], [0.273, 11.505, 0.685], [8.509, 0.851, 8.686], [9.024, 7.967, 7.848], [10.268, 5.719, 0.782], [0.597, 2.908, 10.64], [4.604, 5.469, 11.78], [2.603, 10.709, 12.238], [8.637, 6.792, 5.372], [7.811, 13.156, 14.71], [1.141, 4.967, 2.275], [0.152, 0.837, 1.855], [1.235, 6.638, 12.207], [2.897, 4.669, 6.232], [4.623, 11.792, 1.688], [12.576, 5.492, 8.907], [9.79, 3.434, 3.519], [10.233, 3.304, 11.687], [13.99, 7.552, 0.925], [7.404, 5.075, 9.127], [5.285, 13.477, 9.199], [4.008, 7.339, 8.503], [6.722, 2.889, 5.875], [10.497, 10.143, 14.852], [13.39, 9.608, 12.238]]}}, "run_times": ["melt and quench on a learned NEP in LAMMPS, and an anneal on PET-MAD-S 1.6, 6 runs (100 atoms): 1,046 to 1,295 s each on 4 vCPUs (AMD EPYC).", "r²SCAN+rVV10 relaxation in VASP, 6 runs (100 atoms): 839 to 1,912 s each on 16 vCPUs (AMD EPYC, Intel Xeon).", "r²SCAN response to a field in VASP, with no result, 2 runs: 97 to 9,733 s each on 16 vCPUs (AMD EPYC).", "r²SCAN+rVV10 elastic constants in VASP, 6 runs (100 atoms): 921 to 1,418 s each on 16 vCPUs (AMD EPYC, Intel Xeon).", "HSE06 levels in VASP, 4 runs (100 atoms): 211 to 292 s each on 16 vCPUs (AMD EPYC, Intel Xeon).", "r²SCAN optical spectrum in VASP, 4 runs (100 atoms): 437 to 576 s each on 16 vCPUs (AMD EPYC, Intel Xeon).", "r²SCAN response to a field in VASP, 2 runs (100 atoms): 1,750 to 2,823 s each on 16 vCPUs (AMD EPYC, Intel Xeon).", "r²SCAN+rVV10 force constants in VASP, 2 runs (100 atoms): 495 to 605 s each on 16 vCPUs (AMD EPYC, Intel Xeon)."]}